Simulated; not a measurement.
{"formula": "V6NiPd", "space_group": "Pm-3", "property": "plasma frequency and Fermi velocity", "method": {"name": "r²SCAN", "program": "The DFT code and BoltzTraP2 26.3.1", "known_error": "In our tests on 28 metals, its plasma frequencies missed the measured ones by 13% in the median and were mostly too high, most of all in the magnets Fe and FeSn, at 1.7 and 2.6 times the measured."}, "notes": ["BoltzTraP2 interpolated the bands from 1373 irreducible k-points. The sums over the Fermi surface are at 300 K, without spin–orbit coupling, averaged over magnetic domains. The plasma frequency is Drude's, unscreened. All electrons are taken to have one mean free path λ, which isn't calculated. Correlations that make electrons heavier are left out.", "These are the figures of the magnetic order that is given, and can change much with that order.", "The remaining notes are on the crystal's structure and ground state.", "r²SCAN can give a metal moments that are too large, or that the real one lacks, and can choose the wrong order."], "structure": {"cell": {"a": 4.723}, "sites": [["V", "6f", 0.2448, 0, 0.5], ["Ni", "1a", 0, 0, 0], ["Pd", "1b", 0.5, 0.5, 0.5]], "relaxed_in": "r²SCAN", "starting_structure": "a calculated one from the Open Quantum Materials Database"}, "values": {"plasma_frequency_eV": 2.39, "rms_fermi_velocity_1e5_m_per_s": 1.79, "resistivity_times_mean_free_path_1e-16_ohm_m2": 18.1}, "ground_state": {"method": "r²SCAN", "program": "dft", "energy_above_hull_meV_per_atom": 15, "magnetic_order": "antiferromagnetic"}, "notes_on_the_results": {"notes": ["On their own k-mesh, these sums have 0.90 states per eV and atom at the Fermi level."]}, "run_times": {"this_property": ["r²SCAN single point with band energies, 7 runs (8 atoms, 896 k-points, spin-polarised): from 50 s (bands at 200 k-points) to 69 s (bands at 320 k-points) on 16 vCPUs (AMD EPYC), summing to 6.8 min.", "BoltzTraP2, band interpolation and Boltzmann transport, 3 runs (8 atoms): from 5 s (16 bands, 534 irreducible k-points) to 13 s (18 bands, 1,373 irreducible k-points) on 4 vCPUs (AMD EPYC), summing to 24 s.", "Together these used 1.8 vCPU-hours."]}}